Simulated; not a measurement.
{"material": "Hf0.5Zr0.5O2 with Y on 6.25% of the cation sites and Ta on 6.25% of the cation sites, as a (001) film at -2% biaxial strain", "wanted": "its permittivity, stiffness and piezoelectric constants", "series": ["Hf0.5Zr0.5O2 with 2 Y on cation sites and 2 Ta on cation sites, in a cell of 32 formula units, as a (001) film: the strain changes", "Fluorite oxides with 2 Y on cation sites and 2 Ta on cation sites, in a cell of 32 formula units, as a (001) film at -2% strain: the host changes", "Hf0.5Zr0.5O2 with 2 X on cation sites and 2 Ta on cation sites, in a cell of 32 formula units, as a (001) film at -2% strain: the element X changes"], "method": "Plane-wave PAW DFT in our DFT code, at 0 K, in a neutral periodic cell of 32 formula units, Hf14Zr14Y2Ta2O64, with a smooth cutoff centred at 570 eV (510 in HSE06). Structures were searched with the learned potential PET-MAD, and relaxed on the forces of r²SCAN+rVV10. The cations are in one fixed quasi-random arrangement. The search for the tetragonal phase leans against forms in which Hf and Zr lose their eighth bond, so such a form can lie lower. The film is a bulk cell with no surfaces, whose plane is held at this strain from the same composition's stress-free polar phase (positive is tensile). It can stretch and shear out of that plane. The other phases are clamped to that plane, each in the lowest of the orientations that fit it best. One that wasn't found may last in an orientation that fits less well. Values in r²SCAN, PBEsol and LDA are each relaxed again in that functional, on its own lattice. Gaps are between the last filled and the first empty level on four k-points that include Γ, after a search for lower electronic states, and HSE06's are on the r²SCAN+rVV10 structures. Optical permittivities and Born charges are by perturbation theory, on k-points that our DFT code refines. The ions' harmonic response, the stiffness and the Berry phases are by finite differences on the k-point (¼, ¼, ¼).", "definitions": "Permittivities are relative and at fixed strain, stiffnesses are at fixed field, and piezoelectric constants are the proper ones. All are those of one domain, with no part from moving walls, hopping defects or a change of phase. Axes 1, 2 and 3 are x, y and z, which lie along or near each cell's a, b and c. In the polar phase a is the long axis, and c points along the polarisation as counted from the fluorite structure. The tetragonal phase has a cell like the fluorite's, and its fourfold axis is that of its largest shift, which is usually a. d33f is along the normal of the film, with the plane across it clamped. A mean is a third of the trace. Stiffnesses are the slopes of the stress in the strained state, and C13 is that of σ3. The effective polar frequency is that at which one vibration with all the Born charges' strength would give the ions' part of the permittivity. The shifts are means along axis 3, for a field or a strain along it, and linearity is tested only there. Coordinations are Hoppe's effective ones.", "known_errors": ["Mean errors of r²SCAN+rVV10 against measurements at room temperature, with marks that were set beforehand: monoclinic and polar fluorites' static permittivity, 17% on 4 values (mark 25%); bulk yttria-stabilised zirconia's static permittivity, 21% on 4 values (mark 20%) and 44% on 1 change with doping, which misses; doped tetragonal and cubic films' static permittivity, 41% on 6 values (mark 25%), which misses; yttria-stabilised zirconia's optical permittivity, 9% on 1 value (mark 10%).", "For HfO2 and its alloys alone, the sizes were off by these amounts: static permittivity −31 to +145% (8 values).", "For ZrO2 and its alloys alone, the sizes were off by these amounts: static permittivity −11 to +27% (6 values); optical permittivity +9% (1 value).", "Laboratories differ by up to about half on these permittivities. Stiffnesses, piezoelectric constants, strained films and uncompensated vacancies weren't checked against measurements.", "Against denser k-meshes, in one or two doped cells, the semilocal permittivities, stiffnesses and e33 moved by 0.2% at most, and the shears' e by under 2%, but the one k-point splits tetragonal HfO2's two equal principal values by up to 6%.", "In 16 polar cells VASP, along our DFT code's patterns of shifts, differed on average by 2.9% in the ions' part of ε33, 3.7% in e33 and 0.6% in C33.", "In 3 doped hafnias, the standard deviation between two or three quasi-random arrangements was 0 to 2% in the monoclinic phase's mean static permittivity, 1 to 5% in the polar one's, 18 to 39% in the tetragonal one's and 7 to 43% in e33.", "In 5 doped zirconias, the standard deviation between two or three quasi-random arrangements was 0 to 1% in the monoclinic phase's mean static permittivity, 1 to 10% in the polar one's, 2 to 7% in the tetragonal one's and 3 to 32% in e33."], "doubts": ["Some of these results are doubtful; see the notes after them."], "phases": {"polar orthorhombic (Pca2₁)": {"mean_static_permittivity": {"r²SCAN+rVV10": 21.8, "r²SCAN": 22.4, "PBEsol": 23.1, "LDA": 21.9}, "static_permittivity_normal_to_the_film": {"r²SCAN+rVV10": 23.4, "r²SCAN": 24.0, "PBEsol": 24.1, "LDA": 22.9}, "static_permittivity_11_22_33": {"r²SCAN+rVV10": [19.2, 23.0, 23.4], "r²SCAN": [19.6, 23.7, 24.0], "PBEsol": [20.3, 24.8, 24.1], "LDA": [19.2, 23.5, 22.9]}, "mean_optical_permittivity": {"r²SCAN+rVV10": 4.91, "r²SCAN": 4.89, "PBEsol": 5.35, "LDA": 5.35}, "e33_C_per_m2": {"r²SCAN+rVV10": -0.92, "r²SCAN": -0.72, "PBEsol": -0.83, "LDA": -1.07}, "e31_C_per_m2": {"r²SCAN+rVV10": -0.9, "r²SCAN": -1.03, "PBEsol": -0.85, "LDA": -0.68}, "e32_C_per_m2": {"r²SCAN+rVV10": -1.66, "r²SCAN": -1.61, "PBEsol": -1.57, "LDA": -1.57}, "e15_C_per_m2": {"r²SCAN+rVV10": -0.03, "r²SCAN": -0.06, "PBEsol": -0.02, "LDA": 0.03}, "e24_C_per_m2": {"r²SCAN+rVV10": 0.85, "r²SCAN": 0.85, "PBEsol": 0.9, "LDA": 0.92}, "d33f_pm_per_V": {"r²SCAN+rVV10": -2.28, "r²SCAN": -1.79, "PBEsol": -2.12, "LDA": -2.62}, "C11_C22_C33_GPa": {"r²SCAN+rVV10": [454, 407, 415], "r²SCAN": [441, 408, 417], "PBEsol": [436, 392, 401], "LDA": [466, 409, 418]}, "C23_C13_C12_GPa": {"r²SCAN+rVV10": [151, 144, 201], "r²SCAN": [150, 137, 192], "PBEsol": [148, 142, 195], "LDA": [157, 158, 213]}, "C44_C55_C66_GPa": {"r²SCAN+rVV10": [94, 103, 150], "r²SCAN": [92, 98, 145], "PBEsol": [87, 96, 142], "LDA": [91, 103, 151]}, "gap_eV": {"r²SCAN+rVV10": 4.2, "r²SCAN": 4.2, "PBEsol": 3.68, "LDA": 3.68, "HSE06": 5.34}, "lattice_constants_A": {"r²SCAN+rVV10": [5.15, 4.949, 5.143], "r²SCAN": [5.167, 4.96, 5.156], "PBEsol": [5.142, 4.943, 5.138], "LDA": [5.098, 4.907, 5.099]}, "what_explains_them_in_r²SCAN+rVV10": {"angles_deg": [89.6, 89.9, 90.0], "volume_per_cation_site_A3": 32.77, "density_g_per_cm3": 8.455, "by_element": {"Y": {"coordination": 6.8, "bond_A": 2.238, "bader_charge_e": 2.24, "mean_born_charge_e": 4.03, "shift_against_O_pm_per_MV_per_cm": 0.83, "shift_against_O_pm_per_percent_of_strain": -1.28}, "Hf": {"coordination": 6.8, "bond_A": 2.118, "bader_charge_e": 2.72, "mean_born_charge_e": 5.26, "shift_against_O_pm_per_MV_per_cm": 0.72, "shift_against_O_pm_per_percent_of_strain": -0.8}, "Zr": {"coordination": 6.8, "bond_A": 2.129, "bader_charge_e": 2.69, "mean_born_charge_e": 5.35, "shift_against_O_pm_per_MV_per_cm": 0.76, "shift_against_O_pm_per_percent_of_strain": -0.8}, "Ta": {"coordination": 6.7, "bond_A": 2.035, "bader_charge_e": 3.04, "mean_born_charge_e": 6.24, "shift_against_O_pm_per_MV_per_cm": 0.63, "shift_against_O_pm_per_percent_of_strain": -0.76}, "O": {"coordination": 3.4, "bond_A": 2.119, "bader_charge_e": -1.35, "mean_born_charge_e": -2.64}}, "mean_stress_in_the_plane_GPa": -9.9, "anions'_mean_polar_shift_A": 0.299, "effective_polar_frequency_per_cm": 323, "ions'_part_of_the_permittivity_33": {"linear": 18.5, "between fields of ±1 MV/cm": 18.5}, "with_the_ions_clamped": {"e33_C_per_m2": 0.68, "C33_GPa": 454}, "ions'_part_of_e33_C_per_m2": {"linear": -1.6, "between strains of ±0.5%": -1.6}}}, "tetragonal (P4₂/nmc)": {"orientation": "It has its fourfold axis along the film's normal.", "mean_static_permittivity": {"r²SCAN+rVV10": 53.3, "r²SCAN": 28.7, "PBEsol": 53.6, "LDA": 39.2}, "static_permittivity_normal_to_the_film": {"r²SCAN+rVV10": 21.4, "r²SCAN": 18.6, "PBEsol": 23.1, "LDA": 24.5}, "static_permittivity's_principal_values": {"r²SCAN+rVV10": [21.1, 61.6, 77.2], "r²SCAN": [18.6, 31.8, 35.6], "PBEsol": [22.8, 65.3, 72.7], "LDA": [24.3, 42.2, 51.1]}, "mean_optical_permittivity": {"r²SCAN+rVV10": 4.92, "r²SCAN": 4.8, "PBEsol": 5.37, "LDA": 5.4}, "gap_eV": {"r²SCAN+rVV10": 4.3, "r²SCAN": 4.48, "PBEsol": 3.78, "LDA": 3.72, "HSE06": 5.45}, "lattice_constants_A": {"r²SCAN+rVV10": [5.15, 4.949, 5.209], "r²SCAN": [5.167, 4.96, 5.314], "PBEsol": [5.142, 4.943, 5.186], "LDA": [5.098, 4.907, 5.115]}, "share_of_Hf_and_Zr_with_eight_bonds_of_those_that_vacancies_allow": {"r²SCAN+rVV10": 1.0, "r²SCAN": 0.29, "PBEsol": 1.0, "LDA": 1.0}, "what_explains_them_in_r²SCAN+rVV10": {"volume_per_cation_site_A3": 33.19, "density_g_per_cm3": 8.348, "by_element": {"Y": {"coordination": 7.7, "bond_A": 2.301, "bader_charge_e": 2.26, "mean_born_charge_e": 4.01, "shift_against_O_pm_per_MV_per_cm": 0.62}, "Hf": {"coordination": 6.6, "bond_A": 2.13, "bader_charge_e": 2.73, "mean_born_charge_e": 5.32, "shift_against_O_pm_per_MV_per_cm": 0.69}, "Zr": {"coordination": 6.7, "bond_A": 2.148, "bader_charge_e": 2.7, "mean_born_charge_e": 5.4, "shift_against_O_pm_per_MV_per_cm": 0.38}, "Ta": {"coordination": 4.6, "bond_A": 1.943, "bader_charge_e": 3.0, "mean_born_charge_e": 6.12, "shift_against_O_pm_per_MV_per_cm": 3.23}, "O": {"coordination": 3.2, "bond_A": 2.134, "bader_charge_e": -1.35, "mean_born_charge_e": -2.66}}, "mean_stress_in_the_plane_GPa": -3.5, "anions'_mean_tetragonal_shift_along_a_b_c_A": [0.09, 0.03, 0.25], "effective_polar_frequency_per_cm": 189, "ions'_part_of_the_permittivity_33": {"linear": 16.7, "between fields of ±1 MV/cm": 17.6}}}, "monoclinic (P2₁/c)": {"orientation": "It has its long axis (when stress-free) along the film's normal and its twofold axis in the film's plane.", "mean_static_permittivity": {"r²SCAN+rVV10": 18.0, "r²SCAN": 18.4, "PBEsol": 18.8, "LDA": 17.9}, "static_permittivity_normal_to_the_film": {"r²SCAN+rVV10": 15.4, "r²SCAN": 15.6, "PBEsol": 15.9, "LDA": 15.2}, "static_permittivity's_principal_values": {"r²SCAN+rVV10": [15.0, 19.1, 19.9], "r²SCAN": [15.3, 19.6, 20.3], "PBEsol": [15.6, 19.9, 20.9], "LDA": [14.9, 18.9, 20.0]}, "mean_optical_permittivity": {"r²SCAN+rVV10": 4.78, "r²SCAN": 4.74, "PBEsol": 5.18, "LDA": 5.19}, "gap_eV": {"r²SCAN+rVV10": 4.13, "r²SCAN": 4.11, "PBEsol": 3.56, "LDA": 3.55, "HSE06": 5.23}, "lattice_constants_A": {"r²SCAN+rVV10": [5.15, 4.949, 5.354], "r²SCAN": [5.167, 4.96, 5.391], "PBEsol": [5.142, 4.943, 5.368], "LDA": [5.098, 4.907, 5.316]}, "what_explains_them_in_r²SCAN+rVV10": {"angles_deg": [97.9, 90.0, 90.0], "volume_per_cation_site_A3": 33.8, "density_g_per_cm3": 8.199, "by_element": {"Y": {"coordination": 6.7, "bond_A": 2.225, "bader_charge_e": 2.23, "mean_born_charge_e": 3.99, "shift_against_O_pm_per_MV_per_cm": 0.4}, "Hf": {"coordination": 6.6, "bond_A": 2.109, "bader_charge_e": 2.71, "mean_born_charge_e": 5.2, "shift_against_O_pm_per_MV_per_cm": 0.41}, "Zr": {"coordination": 6.6, "bond_A": 2.122, "bader_charge_e": 2.68, "mean_born_charge_e": 5.28, "shift_against_O_pm_per_MV_per_cm": 0.43}, "Ta": {"coordination": 6.5, "bond_A": 2.028, "bader_charge_e": 3.03, "mean_born_charge_e": 6.27, "shift_against_O_pm_per_MV_per_cm": 0.41}, "O": {"coordination": 3.4, "bond_A": 2.113, "bader_charge_e": -1.34, "mean_born_charge_e": -2.61}}, "mean_stress_in_the_plane_GPa": -9.8, "effective_polar_frequency_per_cm": 361, "ions'_part_of_the_permittivity_33": {"linear": 10.8, "between fields of ±1 MV/cm": 10.8}}}}, "changes": {"from": "Hf0.5Zr0.5O2 with Y on 6.25% of the cation sites and Ta on 6.25% of the cation sites, as a (001) film at 0% biaxial strain", "the polar phase's static permittivity normal to the film": {"r²SCAN+rVV10": -0.9, "r²SCAN": -1.2, "PBEsol": -1.0, "LDA": -0.6, "methods_agree_on_the_sign": "yes"}, "the polar phase's e33, in C/m²": {"r²SCAN+rVV10": 0.63, "r²SCAN": 0.69, "PBEsol": 0.62, "LDA": 0.56, "methods_agree_on_the_sign": "yes"}, "the polar phase's d33 with its plane clamped, in pm/V": {"r²SCAN+rVV10": 1.83, "r²SCAN": 1.93, "PBEsol": 1.87, "LDA": 1.72, "methods_agree_on_the_sign": "yes"}, "the monoclinic phase's static permittivity normal to the film, with its long axis (when stress-free) along the film's normal and its twofold axis in the film's plane": {"r²SCAN+rVV10": -0.3, "r²SCAN": -0.5, "PBEsol": -0.5, "LDA": -0.3, "methods_agree_on_the_sign": "yes"}}, "r²SCAN+rVV10_structure_of_the_polar_phase": {"cell_A": [[10.301, 0.0, 0.0], [0.0, 9.899, 0.0], [0.021, 0.067, 10.285]], "fractional_positions": {"Y": "0.9873 0.9918 0.9978; 0.4861 0.4947 0.4984", "Hf": "0.9827 0.9902 0.5000; 0.0162 0.7606 0.2518; 0.9830 0.4909 0.4998; 0.0172 0.2595 0.7475; 0.7324 0.7610 0.5031; 0.7341 0.2584 0.4988; 0.5151 0.7587 0.7483; 0.5164 0.7613 0.2490; 0.4829 0.4912 0.9999; 0.5154 0.2604 0.7506; 0.2646 0.9895 0.2476; 0.2333 0.7577 0.9987; 0.2324 0.7604 0.4989; 0.2325 0.2590 0.0014", "Zr": "0.0157 0.7583 0.7478; 0.9861 0.4906 0.0000; 0.0183 0.2593 0.2508; 0.7651 0.9904 0.7508; 0.7668 0.9883 0.2510; 0.7353 0.7599 0.0026; 0.7659 0.4916 0.2489; 0.7326 0.2576 0.0030; 0.4834 0.9902 0.9985; 0.4847 0.9912 0.5018; 0.2649 0.9891 0.7500; 0.2665 0.4889 0.7501; 0.2662 0.4920 0.2497; 0.2341 0.2594 0.5006", "Ta": "0.7670 0.4882 0.7511; 0.5159 0.2598 0.2509", "O": "0.8663 0.8457 0.8699; 0.8788 0.8537 0.6232; 0.8705 0.8516 0.3770; 0.8746 0.8451 0.1307; 0.9314 0.5793 0.8081; 0.8111 0.5850 0.5753; 0.9337 0.5878 0.3185; 0.8127 0.5832 0.0631; 0.8631 0.3544 0.8700; 0.8800 0.3540 0.6258; 0.8673 0.3547 0.3765; 0.8815 0.3539 0.1242; 0.9302 0.0905 0.8044; 0.8122 0.0872 0.5616; 0.9327 0.0890 0.3202; 0.8076 0.0900 0.0733; 0.6181 0.8884 0.8746; 0.6300 0.9033 0.6255; 0.6192 0.8960 0.3756; 0.6288 0.8971 0.1250; 0.6878 0.6507 0.8104; 0.5670 0.6747 0.5729; 0.6818 0.6583 0.3249; 0.5665 0.6600 0.0686; 0.6220 0.4018 0.8725; 0.6413 0.3934 0.6320; 0.6183 0.3863 0.3663; 0.6268 0.3934 0.1261; 0.6780 0.1578 0.8263; 0.5627 0.1667 0.5668; 0.6783 0.1622 0.3143; 0.5582 0.1642 0.0768; 0.3690 0.8507 0.8745; 0.3803 0.8529 0.6252; 0.3691 0.8566 0.3733; 0.3822 0.8509 0.1233; 0.4361 0.5876 0.8187; 0.3078 0.5927 0.5738; 0.4321 0.5902 0.3039; 0.3138 0.5834 0.0612; 0.3723 0.3511 0.8778; 0.3761 0.3463 0.6292; 0.3723 0.3441 0.3669; 0.3845 0.3481 0.1271; 0.4344 0.0869 0.8144; 0.3136 0.0845 0.5621; 0.4380 0.0936 0.3083; 0.3120 0.0839 0.0636; 0.1240 0.8886 0.8688; 0.1294 0.8957 0.6224; 0.1177 0.8990 0.3743; 0.1368 0.8884 0.1292; 0.1790 0.6540 0.8225; 0.0602 0.6643 0.5626; 0.1840 0.6625 0.3196; 0.0616 0.6625 0.0678; 0.1173 0.3915 0.8754; 0.1277 0.3984 0.6246; 0.1198 0.3976 0.3767; 0.1332 0.4015 0.1245; 0.1822 0.1592 0.8217; 0.0647 0.1620 0.5683; 0.1860 0.1598 0.3182; 0.0686 0.1713 0.0755"}}, "notes_on_the_results": {"doubts": ["In r²SCAN the tetragonal cell has distorted with the cell's own period, and only 29% of the Hf and Zr that could have eight bonds keep them. That can halve its permittivity. The other methods are in a less distorted form.", "The methods disagree widely on the tetragonal phase's mean static permittivity: from 28.7 to 53.6."]}, "run_times": ["one phase's search with PET-MAD, and its r²SCAN+rVV10 relaxations in our DFT code, 6 runs (96 atoms): 172 to 584 s each on 8 vCPUs (AMD EPYC).", "one phase's r²SCAN+rVV10 relaxations in our DFT code as a clamped film, with starts and steps from PET-MAD, 3 runs (96 atoms): 253 to 537 s each on 8 vCPUs (AMD EPYC, Intel Xeon).", "r²SCAN+rVV10 relaxations and responses to fields and strains, for 3 phases, in our DFT code (96 atoms): 5,608 s on 16 vCPUs (AMD EPYC).", "the phases relaxed again in r²SCAN, in our DFT code, with steps from PET-MAD (96 atoms): 569 s on 8 vCPUs (Intel Xeon).", "r²SCAN relaxations and responses to fields and strains, for 3 phases, in our DFT code (96 atoms): 2,641 s on 16 vCPUs (AMD EPYC).", "the phases relaxed again in PBEsol, in our DFT code, with steps from PET-MAD (96 atoms): 435 s on 8 vCPUs (Intel Xeon).", "PBEsol relaxations and responses to fields and strains, for 3 phases, in our DFT code (96 atoms): 1,247 s on 16 vCPUs (AMD EPYC).", "the phases relaxed again in LDA, in our DFT code, with steps from PET-MAD (96 atoms): 266 s on 8 vCPUs (AMD EPYC).", "LDA relaxations and responses to fields and strains, for 3 phases, in our DFT code (96 atoms): 1,145 s on 16 vCPUs (AMD EPYC).", "HSE06 single points in our DFT code, with a search for lower electronic states (96 atoms): 32 s on one H100."]}